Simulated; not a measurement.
{"formula": "Na2CdSnS4", "space_group": "I-4", "property": "relaxed structure and ground state", "method": {"name": "r²SCAN+rVV10", "program": "dft", "spin_orbit_shift_from": {"band gap": "r²SCAN+rVV10+SOC", "formation energy": "r²SCAN+rVV10+SOC"}, "in_general": "The crystal is relaxed with density functional theory in a plane-wave PAW code, using r²SCAN+rVV10, with spin. That is r²SCAN, a meta-GGA functional, with the nonlocal rVV10 term for dispersion forces. DFT starts from a learned potential's guess (PET-MAD or PET-OMat) where that lies near the starting structure, and from the starting structure too where the guess goes far. A few collinear magnetic orders are tried wherever a moment survives, and the relaxation keeps the starting symmetry unless such an order lowers it. All this is at 0 K, for perfectly ordered crystals, without zero-point energy, spin–orbit coupling or a Hubbard U."}, "structure": {"cell": {"a": 6.538, "c": 9.685}, "sites": [["Na", "2a", 0, 0, 0], ["Na", "2c", 0, 0.5, 0.25], ["Cd", "2b", 0, 0, 0.5], ["Sn", "2d", 0, 0.5, 0.75], ["S", "8g", 0.2122, 0.2657, 0.6243]], "relaxed_in": "r²SCAN+rVV10", "starting_structure": "a calculated one from the Materials Project", "before_relaxation": {"space_group": "C2", "cell": {"a": 9.004, "b": 10.498, "c": 6.467, "beta": 133.8}, "sites": [["Na", "2a", 0, 0, 0], ["Na", "2b", 0, 0.2537, 0.5], ["Cd", "2a", 0, 0.4873, 0], ["Sn", "2b", 0, 0.7374, 0.5], ["S", "4c", 0.2115, 0.6117, 0.4719], ["S", "4c", 0.2296, 0.8597, 0.9403]]}}, "values": {"volume_Å3_per_atom": 25.87, "density_g_per_cm3": 3.25, "formation_energy_eV_per_atom": -0.938, "cohesive_energy_eV_per_atom": 3.36, "band_gap_eV": 2.37, "least_direct_gap_eV": 2.37, "formation_energy_with_spin_orbit_eV_per_atom": -0.936, "band_gap_with_spin_orbit_eV": 2.37, "magnetic_order": "none"}, "notes_on_the_results": {"notes": ["Relaxed Na₂CdSnS₄: space group I-4, 8 atoms in the primitive cell, 25.87 Å³ per atom, 3.25 g/cm³", "The crystal began in space group C2 with 8 atoms in the primitive cell, and ended within 0.03 Å of this higher symmetry.", "Neighbours: Na1 has 4 S at 2.71 Å [NaS₄ tetrahedron, angles 101 to 127°]. Na2 has 4 S at 2.84 Å [NaS₄, with angles of 101 and 129°]. Cd has 4 S at 2.53 Å [CdS₄ tetrahedron, angles 103 to 123°]. Sn has 4 S at 2.40 Å [SnS₄ tetrahedron, angles 105 to 119°]. S has 1 Sn at 2.40 Å, 1 Cd at 2.53 Å and 2 Na at 2.71 and 2.84 Å.", "Formation energy: −0.938 eV per atom, from bcc Na (space group Im-3m), hcp Cd (space group P6_3/mmc), grey Sn (space group Fd-3m) and orthorhombic S₈ (space group Fddd).", "Magnetism: no moments survive from a start with parallel spins.", "Band gap (r²SCAN+rVV10): 2.37 eV, direct, at Γ.", "Band gap in r²SCAN+rVV10, with spin–orbit coupling: 2.37 eV, against 2.37 eV without it. With it the gap is direct, or nearly so.", "In r²SCAN+rVV10 the coupling raises the formation energy by 0.002 eV per atom, to −0.936."]}, "run_times": {"this_calculation": ["r²SCAN+rVV10 single point, 2 runs (8 atoms): 8 s (3×3×3 k-mesh) and 19 s (48 k-points, spin-polarised) on 4 vCPUs (Intel Xeon).", "r²SCAN+rVV10 relaxation, 3 runs (8 atoms): from 10 s (48 k-points, 4 steps) to 17 s (48 k-points, 7 steps) on 4 vCPUs (AMD EPYC 9R45), summing to 38 s.", "r²SCAN+rVV10 single point with band energies, 2 runs (8 atoms, 48 k-points): 5 s (bands at 5 k-points) and 24 s (bands at 109 k-points) on 4 vCPUs.", "r²SCAN+rVV10+SOC single point with band energies (8 atoms, 3×3×3 k-mesh, bands at 9 k-points): 12 s on 4 vCPUs (AMD EPYC 9R45).", "Together these used 7.1 vCPU-minutes."]}}